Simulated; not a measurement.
{"series": "One O atom in each repeat of the asymmetric 48.9° boundary (1 -4 0)/(-10 -2 7) (Σ51) of Mo (bcc)", "what_changes": "its site, of which the three lowest are chosen and the rest sampled", "about": "These values are gathered from the members' own records, and the series may have further members that aren't given here. A pair of members is compared in the methods that have both. The methods disagree on it if two put it in opposite orders, each by more than any stated margin, and it's otherwise too close to tell if one is within that margin. Signs are counted likewise. A percentage is null where the mean size is within the margin. Agreement between methods doesn't show that they're right.", "quantities": [{"quantity": "the added specific resistance at 300 K, in fΩ m²", "methods_and_checks": ["Plane-wave DFT, of one flat boundary in a small repeat, which r²SCAN relaxed from learned potentials' proposals. Clean, it has about 1.0 fΩ m² in r²SCAN. A resistance is from the Landauer transmission, and leaves out the perfect crystals' ballistic one. We found no usable measurement of what a known amount of an impurity adds to a boundary's resistance. On elemental metals' clean boundaries this method missed its lab check, as in earlier studies, since real polycrystals resisted up to several times as much. These energies haven't been compared with measurements."], "members": [{"member": "number 1 of a learned potential's 121 sites", "r²SCAN": 0.052, "PBEsol": 0.044, "LAK": 0.06}, {"member": "number 2 of a learned potential's 121 sites", "r²SCAN": 0.036, "PBEsol": 0.031, "LAK": 0.041}, {"member": "number 3 of a learned potential's 121 sites", "note": "The host has changed its form, which the added resistance includes. With the guests taken out again, r²SCAN relaxes it to 0.02 eV a repeat below the clean form, where it has 1.04 fΩ m² against the clean form's 1.02.", "r²SCAN": 0.073, "PBEsol": 0.064, "LAK": 0.08}, {"member": "number 10 of a learned potential's 121 sites", "note": "The host has changed its form, which the added resistance includes. With the guests taken out again, r²SCAN relaxes it to 0.06 eV a repeat above the clean form, where it has 1.04 fΩ m² against the clean form's 1.02.", "r²SCAN": 0.015, "PBEsol": 0.012, "LAK": 0.017}, {"member": "number 23 of a learned potential's 121 sites", "r²SCAN": 0.023, "PBEsol": 0.018, "LAK": 0.03}, {"member": "number 36 of a learned potential's 121 sites", "r²SCAN": 0.049, "PBEsol": 0.041, "LAK": 0.056}, {"member": "number 49 of a learned potential's 121 sites", "r²SCAN": -0.012, "PBEsol": -0.013, "LAK": -0.01}, {"member": "number 63 of a learned potential's 121 sites", "r²SCAN": 0.028, "PBEsol": 0.024, "LAK": 0.032}, {"member": "number 76 of a learned potential's 121 sites", "note": "The host has changed its form, which the added resistance includes. With the guests taken out again, r²SCAN relaxes it to 0.49 eV a repeat above the clean form, where it has 0.962 fΩ m² against the clean form's 1.02.", "r²SCAN": -0.031, "PBEsol": -0.033, "LAK": -0.03}, {"member": "number 89 of a learned potential's 121 sites", "r²SCAN": 0.026, "PBEsol": 0.024, "LAK": 0.03}, {"member": "number 102 of a learned potential's 121 sites", "r²SCAN": 0.052, "PBEsol": 0.048, "LAK": 0.056}, {"member": "number 115 of a learned potential's 121 sites", "r²SCAN": 0.036, "PBEsol": 0.028, "LAK": 0.043}], "agreement": {"margin": 0.02, "all methods": {"on_each_member's_sign": {"agree": 9, "disagree": 0, "too_close_to_tell": 3}, "on_each_pair's_order": {"agree": 35, "disagree": 0, "too_close_to_tell": 31}}, "PBEsol against r²SCAN": {"on_each_member's_sign": {"agree": 9, "disagree": 0, "too_close_to_tell": 3}, "on_each_pair's_order": {"agree": 35, "disagree": 0, "too_close_to_tell": 31}, "mean_difference": -0.00492, "mean_absolute_difference_as_percent_of_the_mean_size": 13.6, "mean_absolute_difference_in_changes_between_members_as_percent_of_their_mean_size": 9.9}, "LAK against r²SCAN": {"on_each_member's_sign": {"agree": 10, "disagree": 0, "too_close_to_tell": 2}, "on_each_pair's_order": {"agree": 42, "disagree": 0, "too_close_to_tell": 24}, "mean_difference": 0.00483, "mean_absolute_difference_as_percent_of_the_mean_size": 13.4, "mean_absolute_difference_in_changes_between_members_as_percent_of_their_mean_size": 8.5}}}, {"quantity": "the segregation energy from the bulk, in eV for each guest, which favours the boundary if negative", "methods_and_checks": ["Plane-wave DFT, of one flat boundary in a small repeat, which r²SCAN relaxed from learned potentials' proposals. Clean, it has about 1.0 fΩ m² in r²SCAN. A resistance is from the Landauer transmission, and leaves out the perfect crystals' ballistic one. We found no usable measurement of what a known amount of an impurity adds to a boundary's resistance. On elemental metals' clean boundaries this method missed its lab check, as in earlier studies, since real polycrystals resisted up to several times as much. These energies haven't been compared with measurements."], "members": [{"member": "number 1 of a learned potential's 121 sites", "r²SCAN": -2.91, "PBEsol": -2.9, "RPBE": -2.75}, {"member": "number 2 of a learned potential's 121 sites", "r²SCAN": -2.71, "PBEsol": -2.7, "RPBE": -2.56}, {"member": "number 3 of a learned potential's 121 sites", "note": "The host has changed its form, which the added resistance includes. With the guests taken out again, r²SCAN relaxes it to 0.02 eV a repeat below the clean form, where it has 1.04 fΩ m² against the clean form's 1.02.", "r²SCAN": -2.77, "PBEsol": -2.73, "RPBE": -2.63}, {"member": "number 10 of a learned potential's 121 sites", "note": "The host has changed its form, which the added resistance includes. With the guests taken out again, r²SCAN relaxes it to 0.06 eV a repeat above the clean form, where it has 1.04 fΩ m² against the clean form's 1.02.", "r²SCAN": -2.36, "PBEsol": -2.42, "RPBE": -2.25}, {"member": "number 23 of a learned potential's 121 sites", "r²SCAN": -2.2, "PBEsol": -2.18, "RPBE": -2.1}, {"member": "number 36 of a learned potential's 121 sites", "r²SCAN": -1.96, "PBEsol": -2.0, "RPBE": -1.85}, {"member": "number 49 of a learned potential's 121 sites", "r²SCAN": -1.92, "PBEsol": -1.9, "RPBE": -1.78}, {"member": "number 63 of a learned potential's 121 sites", "r²SCAN": -1.68, "PBEsol": -1.64, "RPBE": -1.65}, {"member": "number 76 of a learned potential's 121 sites", "note": "The host has changed its form, which the added resistance includes. With the guests taken out again, r²SCAN relaxes it to 0.49 eV a repeat above the clean form, where it has 0.962 fΩ m² against the clean form's 1.02.", "r²SCAN": -1.56, "PBEsol": -1.52, "RPBE": -1.47}, {"member": "number 89 of a learned potential's 121 sites", "r²SCAN": -0.91, "PBEsol": -0.8, "RPBE": -0.91}, {"member": "number 102 of a learned potential's 121 sites", "r²SCAN": -0.55, "PBEsol": -0.51, "RPBE": -0.5}, {"member": "number 115 of a learned potential's 121 sites", "r²SCAN": -0.42, "PBEsol": -0.5, "RPBE": -0.45}], "agreement": {"margin": 0.1, "all methods": {"on_each_member's_sign": {"agree": 12, "disagree": 0}, "on_each_pair's_order": {"agree": 63, "disagree": 0, "too_close_to_tell": 3}}, "PBEsol against r²SCAN": {"on_each_member's_sign": {"agree": 12, "disagree": 0}, "on_each_pair's_order": {"agree": 63, "disagree": 0, "too_close_to_tell": 3}, "mean_difference": 0.0125, "mean_absolute_difference_as_percent_of_the_mean_size": 2.3, "mean_absolute_difference_in_changes_between_members_as_percent_of_their_mean_size": 5.8}, "RPBE against r²SCAN": {"on_each_member's_sign": {"agree": 12, "disagree": 0}, "on_each_pair's_order": {"agree": 63, "disagree": 0, "too_close_to_tell": 3}, "mean_difference": 0.0875, "mean_absolute_difference_as_percent_of_the_mean_size": 5.1, "mean_absolute_difference_in_changes_between_members_as_percent_of_their_mean_size": 7.2}}}]}